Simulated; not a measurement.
{"formula": "SrIr2Ge2", "space_group": "I4/mmm", "property": "Bader charges", "method": {"name": "r²SCAN, with Bader's analysis of the density", "program": "our DFT code", "known_error": "In our tests on over 100 crystals, our DFT code's and VASP's mean charges of an element differed by 0.01 e in the median, and by about 0.3 e at most, in perchlorates, where our DFT code's match a calculation with all the electrons."}, "notes": ["A Bader charge is not an oxidation state: in a salt it's usually smaller, and in an alloy it also counts how the atoms share the space.", "Our own script averages the atoms' charges, and gives any maximum of the density on a bond between two like atoms of a non-metal or metalloid to those atoms.", "Electrons between the atoms, as in an electride, count as an atom's unless the density has a maximum there.", "The values leave out spin–orbit coupling."], "values": {"mean_charges_e": {"Sr": 1.41, "Ir": -0.83, "Ge": 0.12}, "mean_basin_volumes_Å3": {"Sr": 17.5, "Ir": 21.6, "Ge": 17.2}}, "structure": {"cell": {"a": 4.199, "c": 10.795}, "sites": [["Sr", "2a", 0, 0, 0], ["Ir", "4d", 0, 0.5, 0.25], ["Ge", "4e", 0, 0, 0.3687]], "relaxed_in": "r²SCAN", "starting_structure": "a calculated one from the Materials Project"}, "ground_state": {"method": "r²SCAN", "program": "our DFT code", "energy_above_hull_meV_per_atom": 0, "magnetic_order": "none"}, "run_times": {"this_property": ["Our DFT code, r²SCAN single point with Bader charges (5 atoms, 864 k-points): 13 s on 4 vCPUs (AMD EPYC)."]}}